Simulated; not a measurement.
{"formula": "TiCoIrAl", "space_group": "F-43m", "property": "Bader charges", "method": {"name": "r²SCAN, with Bader's analysis of the density", "program": "our DFT code", "known_error": "In our tests on over 100 crystals, our DFT code's and VASP's mean charges of an element differed by 0.01 e in the median, and by about 0.3 e at most, in perchlorates, where our DFT code's match a calculation with all the electrons."}, "notes": ["A Bader charge is not an oxidation state: in a salt it's usually smaller, and in an alloy it also counts how the atoms share the space.", "Our own script averages the atoms' charges, and gives any maximum of the density on a bond between two like atoms of a non-metal or metalloid to those atoms.", "Electrons between the atoms, as in an electride, count as an atom's unless the density has a maximum there.", "The values leave out spin–orbit coupling.", "The remaining notes are on the crystal's structure and ground state.", "r²SCAN can give a metal moments that are too large, or that the real one lacks, and can choose the wrong order."], "values": {"mean_charges_e": {"Ti": 1.51, "Co": -0.61, "Ir": -2.88, "Al": 1.99}, "mean_basin_volumes_Å3": {"Ti": 8.8, "Co": 14.1, "Ir": 25.4, "Al": 5.4}}, "structure": {"cell": {"a": 5.992}, "sites": [["Ti", "4a", 0, 0, 0], ["Co", "4c", 0.25, 0.25, 0.25], ["Ir", "4d", 0.75, 0.75, 0.75], ["Al", "4b", 0.5, 0.5, 0.5]], "relaxed_in": "r²SCAN", "starting_structure": "a calculated one from the Open Quantum Materials Database"}, "ground_state": {"method": "r²SCAN", "program": "our DFT code", "energy_above_hull_meV_per_atom": 0, "magnetic_order": "antiferromagnetic"}, "run_times": {"this_property": ["Our DFT code, r²SCAN single point with Bader charges (8 atoms, 2,048 k-points, spin-polarised): 62 s on 16 vCPUs (AMD EPYC)."]}}